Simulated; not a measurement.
{"film": "amorphous SiO₂ with one OH group to six Si", "gas": "HF", "bond": "Si–OH", "reaction": "Si–OH + HF → Si–F + H₂O", "method": "Plane-wave PAW DFT in VASP 6.6.1, at Γ, in fixed periodic cells with one molecule and no spin. The learned potential PET-MAD, with D3(BJ), proposed paths from each bond's roomiest sides, chose the bonds that DFT repeats, and chose the optimiser's steps. r²SCAN+rVV10 converged every minimum and saddle on its own forces at 400 eV, and relaxed down both sides of each saddle. Vibrations, and the energies that an outcome or a doubt quotes, are also at those settings. The other energies are single points at those structures, at 600 eV and with harder PAW datasets for most non-metals, in r²SCAN+rVV10, r²SCAN, rev-vdW-DF2 and PBE0-D3(BJ), of which the last three may prefer other structures. The top and the products were also tried as a triplet and with opposed spins, in r²SCAN+rVV10.", "cells": "The film is modelled by 5 periodic cells, with no surface, which were chosen from 12 for a low energy and a wide gap. Each was built from chosen groups, with no dangling bond, by Wooten, Winer and Weaire's bond switching on our own rough springs, at a chosen 2.15 g/cm³, so its chemistry is assumed, and a deposited film has more defects. The learned potential PET-MAD-S 1.6 then relaxed each, with or without a brief anneal, and kept whichever of 60 or more local disturbances lowered it, and r²SCAN+rVV10 relaxed it to zero stress. This record uses 5 of them, with their atoms relaxed again in VASP.", "atoms_in_a_cell": {"Si": 36, "O": 75, "H": 6}, "check_against_measurements": "These reactions missed our check against the literature, which is thin, and covers only H₂O and H₂ at Si–O, Ge–O, Si–Si and Si–N. With zero-point energies, r²SCAN+rVV10's lowest energies of reaction were 0.5 to 1.6 eV under four measured enthalpies, in silica, a sodium silicate and amorphous silicon, with one sign right. That mean error of 1.1 eV, or 530% of their size, misses both our first mark of 35% and the looser 0.3 eV that replaced it. Looking afterwards, we found each measured value between our lowest and typical ones, so these quickly made cells' most strained bonds are probably weaker than those that such measurements see. Only two of three measured orders were right, as H₂ came out harder to free from silicon than from its nitride. Two barriers met their mark of 25% on average, which says little: H₂'s release from silicon was 36% too high, and SiO₂'s typical barrier for H₂O matched a value that a model only extrapolates from the growth of cracks.", "known_errors": "In 14 such reactions of small molecules, all four functionals put the top too low against CCSD(T), by 0.16 to 0.23 eV on average (12 to 18%). So their agreement doesn't bound the error, and a rate may be 10³ to 10⁴ times too high at 25 °C, though tunnelling would raise the true one. Their energies of reaction were 0.03 to 0.05 eV off (4 to 8%). At 26 bonds in films, none of them a sulphide or selenide, our second DFT code agreed in r²SCAN+rVV10 to about 0.01 eV (1 to 2%). So did a 2×2×2 mesh, but for In₂O₃ and silicon's Si–Si, where it was 0.05 to 0.08 eV higher (3 to 13%). The search can miss the molecule's lowest pose near a bond, which leaves a barrier too low. The rest is by the learned potential. In a cell twice as wide, tops moved by 0.05 eV on average (3%) and products by 0.08 eV (13%), mostly down. The choice of random bonds leaves a typical value unsure by about 0.2 eV (11% of a top, and 27% of an energy of reaction), and a lowest value depends on these cells' few most strained bonds. In eight cases of silicon's compounds with no metal, a search with twice the effort moved no lowest or median top or energy of reaction by over 0.07 eV (7% of their mean size).", "definitions": "The molecule H–Y splits across one of the film's bonds M–X, to give M–Y and X–H. Here M is Si, X is O, and Y is the molecule's F. Energies over the free gas include the strain of making room in a cell of fixed volume, which a surface would spare, and which can outweigh the bonds' own energies in a dense film or for a large molecule. The molecule reacts alone, inside the film. A second molecule, a surface, a charge or a radical can lower the barrier greatly. Other reactions, as where H goes to an atom that isn't bonded to M, weren't searched, and may be easier or end lower. These products too may lie lower once they have moved further apart. The top is the path's highest saddle, and the barrier counts from the lowest minimum found before it, which is usually the intact molecule near the bond or bound to M. Its way through the film to that minimum isn't included, and may be the slower step. The potential also proposed other forms of the molecule and of the products near the path's two ends, and the ways between those and the path weren't followed. The energy of reaction is that of the products' lowest form found, with the molecule that leaves taken to the gas. Where the film relaxed lower once the gas was taken away, energies count from that. Rates are for one bond, by harmonic transition-state theory, with no tunnelling or back reaction. Only the molecule, M, X and X's own H vibrate, none more softly than 60 cm⁻¹. A prefactor goes with the barrier as given, and so holds the zero-point term. The rate at 1 bar is the rate once there times the chance that a molecule is there, in equilibrium with an ideal gas, and free energies have each gas at 1 bar. The film needn't last at these temperatures.", "search": "The cells have 30 such bonds. The potential searched 30 at random. At the random ones it found a saddle at 30. Those counts aren't DFT's. At each bond with a barrier the potential then tried eight more poses of the intact molecule, and any in which the film had moved far or settled was passed over. DFT relaxed the lowest if it looked likely to add at least 0.08 eV and a tenth to the barrier, beyond any lasting change of the film at the path's start. ", "summary_eV": {"the lowest top over the free gas": {"r²SCAN+rVV10": 0.3, "r²SCAN": 0.44, "rev-vdW-DF2": 0.35, "PBE0-D3(BJ)": 0.47}, "the barrier at the bond with the lowest top": {"r²SCAN+rVV10": 0.93, "r²SCAN": 0.93, "rev-vdW-DF2": 0.85, "PBE0-D3(BJ)": 0.97}, "the lowest energy of reaction": {"r²SCAN+rVV10": -0.38, "r²SCAN": -0.43, "rev-vdW-DF2": -0.34, "PBE0-D3(BJ)": -0.33}, "a typical top over the free gas": {"r²SCAN+rVV10": 0.59, "r²SCAN": 0.73, "rev-vdW-DF2": 0.61, "PBE0-D3(BJ)": 0.75, "note": "It's over 3 bonds. A doubt at one of them: The path's stretches weren't all joined by saddles' own descents, so it may have a further hump."}, "a typical barrier": {"r²SCAN+rVV10": 1.14, "r²SCAN": 1.15, "rev-vdW-DF2": 1.07, "PBE0-D3(BJ)": 1.2, "note": "It's over 3 bonds. A doubt at one of them: The path's stretches weren't all joined by saddles' own descents, so it may have a further hump."}, "a typical energy of reaction": {"r²SCAN+rVV10": -0.28, "r²SCAN": -0.33, "rev-vdW-DF2": -0.23, "PBE0-D3(BJ)": -0.25, "note": "It's over 3 bonds."}}, "methods_agree_on": {"the sign of the lowest energy of reaction": true, "the sign of a typical energy of reaction": true, "the order of the bonds' tops": true, "the order of their energies of reaction": true}, "bonds": [{"cell": 2, "atoms_M_and_X": [24, 42], "chosen_for": "a low top", "outcome": "The path has 2 saddles. The barrier counts from another minimum of the molecule's, which lies 0.27 eV under the path's start.", "over_the_free_gas_and_the_bare_film_eV": {"before the top": {"r²SCAN+rVV10": -0.62, "r²SCAN": -0.48, "rev-vdW-DF2": -0.51, "PBE0-D3(BJ)": -0.5}, "top": {"r²SCAN+rVV10": 0.3, "r²SCAN": 0.44, "rev-vdW-DF2": 0.35, "PBE0-D3(BJ)": 0.47}, "products": {"r²SCAN+rVV10": -0.3, "r²SCAN": -0.34, "rev-vdW-DF2": -0.26, "PBE0-D3(BJ)": -0.26}}, "barrier_eV": {"r²SCAN+rVV10": 0.93, "r²SCAN": 0.93, "rev-vdW-DF2": 0.85, "PBE0-D3(BJ)": 0.97}, "r²SCAN+rVV10": {"zero-point_energies_to_add_eV": {"before the top": 0.1, "top": 0.04, "products": 0.01}, "top's_imaginary_wavenumber_with_the_rest_of_the_film_held_per_cm": 393, "each_step's_start,_saddle_and_end_over_the_path's_start,_at_the_search's_settings,_eV": [[0.0, 0.6, 0.13], [0.13, 0.18, -0.4]], "bare_film": {"M's_neighbours_Å": "O 1.61, O 1.61, O 1.62, O 1.64", "X's_neighbours_Å": "H 0.97, Si 1.62", "angles_at_X_from_M_degrees": [118], "distances_Å": {"M–X": 1.62}, "Bader_charges": {"M": 3.25, "X": -1.46}, "gap_at_Γ_eV": {"r²SCAN+rVV10": 6.28, "PBE0-D3(BJ)": 8.32}}, "before the top": {"distances_Å": {"M–X": 1.65, "M–Y": 3.51, "Y–H": 0.98, "X–H": 1.51}, "Bader_charges": {"M": 3.25, "X": -1.46, "Y": -0.8, "H": 0.75}, "Y's_neighbours_Å": "H 0.98", "gap_at_Γ_eV": {"r²SCAN+rVV10": 6.23, "PBE0-D3(BJ)": 8.27}}, "top": {"distances_Å": {"M–X": 1.73, "M–Y": 2.17, "Y–H": 1.36, "X–H": 1.06}, "Bader_charges": {"M": 3.25, "X": -1.46, "Y": -0.82, "H": 0.71}, "gap_at_Γ_eV": {"r²SCAN+rVV10": 6.15, "PBE0-D3(BJ)": 8.19}}, "products": {"distances_Å": {"M–Y": 1.59}, "Bader_charges": {"M": 3.26, "Y": -0.85}, "Y's_neighbours_Å": "Si 1.59", "gap_at_Γ_eV": {"r²SCAN+rVV10": 6.32, "PBE0-D3(BJ)": 8.34}}, "atoms_about_M_at_the_top_Å": "Si(M) 0.00 0.00 0.00; O 0.74 -0.75 -1.21; O -1.47 -0.59 0.38; O 1.01 -0.37 1.23; O(X) 0.15 1.71 0.21; H(H) -0.32 1.96 -0.71; F(Y) -0.96 1.14 -1.58; H 0.95 2.13 0.65; Si 0.14 -1.12 -2.67; Si 0.78 -0.37 2.81; H -1.91 -0.48 -2.33; O -1.47 -1.25 -2.72; O -3.57 0.43 -0.80; O 2.33 2.46 1.50; O 0.74 -0.07 -3.73; O -2.22 2.76 -3.72", "rates": {"25 °C": {"log10_prefactor_per_s": 13.3, "log10_rate_once_there_per_s": -2.4, "log10_rate_at_1_bar_per_s": -2.4, "its_range_over_the_methods": [-3.4, -1.4], "free_energy_of_reaction_eV": -0.32}, "400 °C": {"log10_prefactor_per_s": 12.8, "log10_rate_once_there_per_s": 5.9, "log10_rate_at_1_bar_per_s": 2.5, "its_range_over_the_methods": [1.3, 2.5], "free_energy_of_reaction_eV": -0.34}, "900 °C": {"log10_prefactor_per_s": 12.7, "log10_rate_once_there_per_s": 8.7, "log10_rate_at_1_bar_per_s": 3.5, "its_range_over_the_methods": [2.8, 3.5], "free_energy_of_reaction_eV": -0.36}}}}, {"cell": 3, "atoms_M_and_X": [35, 42], "chosen_for": "a low top", "outcome": "The path has 2 saddles. The barrier counts from another minimum of the molecule's, which lies 0.06 eV under the path's start.", "over_the_free_gas_and_the_bare_film_eV": {"before the top": {"r²SCAN+rVV10": -0.54, "r²SCAN": -0.4, "rev-vdW-DF2": -0.44, "PBE0-D3(BJ)": -0.43}, "top": {"r²SCAN+rVV10": 0.36, "r²SCAN": 0.52, "rev-vdW-DF2": 0.43, "PBE0-D3(BJ)": 0.54}, "products": {"r²SCAN+rVV10": -0.26, "r²SCAN": -0.31, "rev-vdW-DF2": -0.24, "PBE0-D3(BJ)": -0.24}}, "barrier_eV": {"r²SCAN+rVV10": 0.9, "r²SCAN": 0.92, "rev-vdW-DF2": 0.87, "PBE0-D3(BJ)": 0.97}, "r²SCAN+rVV10": {"zero-point_energies_to_add_eV": {"before the top": 0.07, "top": 0.07, "products": 0.01}, "top's_imaginary_wavenumber_with_the_rest_of_the_film_held_per_cm": 224, "each_step's_start,_saddle_and_end_over_the_path's_start,_at_the_search's_settings,_eV": [[0.0, 0.77, 0.56], [0.56, 0.58, -0.18]], "film_relaxed_lower_by_eV": 0.08, "bare_film": {"M's_neighbours_Å": "O 1.62, O 1.62, O 1.63, O 1.63", "X's_neighbours_Å": "H 0.97, Si 1.62", "angles_at_X_from_M_degrees": [122], "distances_Å": {"M–X": 1.62}, "Bader_charges": {"M": 3.26, "X": -1.47}, "gap_at_Γ_eV": {"r²SCAN+rVV10": 6.24, "PBE0-D3(BJ)": 8.28}}, "before the top": {"distances_Å": {"M–X": 1.62, "M–Y": 3.34, "Y–H": 0.96, "X–H": 2.92}, "Bader_charges": {"M": 3.26, "X": -1.47, "Y": -0.82, "H": 0.77}, "Y's_neighbours_Å": "H 0.96", "gap_at_Γ_eV": {"r²SCAN+rVV10": 6.2, "PBE0-D3(BJ)": 8.27}}, "top": {"distances_Å": {"M–X": 1.74, "M–Y": 2.16, "Y–H": 1.51, "X–H": 1.01}, "Bader_charges": {"M": 3.26, "X": -1.46, "Y": -0.83, "H": 0.72}, "gap_at_Γ_eV": {"r²SCAN+rVV10": 6.19, "PBE0-D3(BJ)": 8.24}}, "products": {"distances_Å": {"M–Y": 1.59}, "Bader_charges": {"M": 3.28, "Y": -0.85}, "Y's_neighbours_Å": "Si 1.59", "gap_at_Γ_eV": {"r²SCAN+rVV10": 6.25, "PBE0-D3(BJ)": 8.3}}, "atoms_about_M_at_the_top_Å": "Si(M) 0.00 0.00 0.00; O -0.63 -1.40 0.52; O 0.40 0.00 -1.57; O 1.39 0.16 0.85; O(X) -0.67 1.50 0.57; F(Y) -2.02 0.33 -0.70; H(H) -1.60 1.48 0.18; H -0.46 2.14 1.30; Si -0.41 -0.43 -2.92; Si -2.02 -1.92 1.15; H -2.26 -0.94 -1.90; O -1.71 -1.36 -2.58; O -0.66 3.48 2.38; O -2.41 3.81 0.46; O -4.57 -0.10 0.47; O -3.62 1.69 2.28", "rates": {"25 °C": {"log10_prefactor_per_s": 12.1, "log10_rate_once_there_per_s": -3.1, "log10_rate_at_1_bar_per_s": -3.1, "its_range_over_the_methods": [-4.9, -3.1], "free_energy_of_reaction_eV": -0.28}, "400 °C": {"log10_prefactor_per_s": 12.0, "log10_rate_once_there_per_s": 5.2, "log10_rate_at_1_bar_per_s": 2.0, "its_range_over_the_methods": [0.6, 2.0], "free_energy_of_reaction_eV": -0.31}, "900 °C": {"log10_prefactor_per_s": 11.9, "log10_rate_once_there_per_s": 8.0, "log10_rate_at_1_bar_per_s": 3.3, "its_range_over_the_methods": [2.5, 3.3], "free_energy_of_reaction_eV": -0.32}}}}, {"cell": 4, "atoms_M_and_X": [7, 39], "chosen_for": "being typical", "outcome": "The path has one saddle.", "over_the_free_gas_and_the_bare_film_eV": {"before the top": {"r²SCAN+rVV10": -0.43, "r²SCAN": -0.31, "rev-vdW-DF2": -0.35, "PBE0-D3(BJ)": -0.36}, "top": {"r²SCAN+rVV10": 0.65, "r²SCAN": 0.77, "rev-vdW-DF2": 0.65, "PBE0-D3(BJ)": 0.79}, "products": {"r²SCAN+rVV10": -0.28, "r²SCAN": -0.33, "rev-vdW-DF2": -0.24, "PBE0-D3(BJ)": -0.25}}, "barrier_eV": {"r²SCAN+rVV10": 1.07, "r²SCAN": 1.08, "rev-vdW-DF2": 0.99, "PBE0-D3(BJ)": 1.15}, "r²SCAN+rVV10": {"zero-point_energies_to_add_eV": {"before the top": 0.08, "top": 0.02, "products": 0.01}, "top's_imaginary_wavenumber_with_the_rest_of_the_film_held_per_cm": 527, "bare_film": {"M's_neighbours_Å": "O 1.61, O 1.62, O 1.62, O 1.64", "X's_neighbours_Å": "H 0.97, Si 1.61", "angles_at_X_from_M_degrees": [119], "distances_Å": {"M–X": 1.61}, "Bader_charges": {"M": 3.26, "X": -1.46}, "gap_at_Γ_eV": {"r²SCAN+rVV10": 6.03, "PBE0-D3(BJ)": 8.08}}, "before the top": {"distances_Å": {"M–X": 1.64, "M–Y": 3.25, "Y–H": 0.95, "X–H": 1.79}, "Bader_charges": {"M": 3.26, "X": -1.46, "Y": -0.78, "H": 0.75}, "Y's_neighbours_Å": "H 0.95", "gap_at_Γ_eV": {"r²SCAN+rVV10": 6.02, "PBE0-D3(BJ)": 8.09}}, "top": {"distances_Å": {"M–X": 1.77, "M–Y": 1.96, "Y–H": 1.24, "X–H": 1.14}, "Bader_charges": {"M": 3.26, "X": -1.41, "Y": -0.79, "H": 0.68}, "gap_at_Γ_eV": {"r²SCAN+rVV10": 6.0, "PBE0-D3(BJ)": 8.06}}, "products": {"distances_Å": {"M–Y": 1.58}, "Bader_charges": {"M": 3.27, "Y": -0.84}, "Y's_neighbours_Å": "Si 1.58", "gap_at_Γ_eV": {"r²SCAN+rVV10": 6.01, "PBE0-D3(BJ)": 8.06}}, "atoms_about_M_at_the_top_Å": "Si(M) 0.00 0.00 0.00; O -1.59 -0.25 0.17; O 0.61 1.49 0.25; O 0.58 -0.71 1.41; O(X) 0.75 -1.12 -1.14; F(Y) -0.35 0.62 -1.83; H(H) 0.29 -0.43 -1.93; H 0.42 -2.04 -1.21; Si -2.47 -1.05 1.27; O -0.30 -3.56 -2.09", "rates": {"25 °C": {"log10_prefactor_per_s": 12.8, "log10_rate_once_there_per_s": -5.4, "log10_rate_at_1_bar_per_s": -5.8, "its_range_over_the_methods": [-8.0, -5.6], "free_energy_of_reaction_eV": -0.31}, "400 °C": {"log10_prefactor_per_s": 12.1, "log10_rate_once_there_per_s": 4.0, "log10_rate_at_1_bar_per_s": 0.4, "its_range_over_the_methods": [-0.7, 0.4], "free_energy_of_reaction_eV": -0.35}, "900 °C": {"log10_prefactor_per_s": 11.8, "log10_rate_once_there_per_s": 7.2, "log10_rate_at_1_bar_per_s": 2.5, "its_range_over_the_methods": [1.9, 2.5], "free_energy_of_reaction_eV": -0.38}}}, "doubts": ["Some of these results are doubtful; see the notes after them."], "notes_on_the_results": {"doubts": ["The path's stretches weren't all joined by saddles' own descents, so it may have a further hump."]}}, {"cell": 4, "atoms_M_and_X": [10, 42], "chosen_for": "low products", "outcome": "The path has 2 saddles. The barrier counts from another minimum of the molecule's, which lies 0.37 eV under the path's start.", "over_the_free_gas_and_the_bare_film_eV": {"before the top": {"r²SCAN+rVV10": -0.51, "r²SCAN": -0.36, "rev-vdW-DF2": -0.39, "PBE0-D3(BJ)": -0.4}, "top": {"r²SCAN+rVV10": 0.72, "r²SCAN": 0.87, "rev-vdW-DF2": 0.84, "PBE0-D3(BJ)": 0.91}, "products": {"r²SCAN+rVV10": -0.38, "r²SCAN": -0.43, "rev-vdW-DF2": -0.34, "PBE0-D3(BJ)": -0.33}}, "barrier_eV": {"r²SCAN+rVV10": 1.22, "r²SCAN": 1.23, "rev-vdW-DF2": 1.23, "PBE0-D3(BJ)": 1.31}, "r²SCAN+rVV10": {"zero-point_energies_to_add_eV": {"before the top": 0.07, "top": 0.03, "products": 0.0}, "top's_imaginary_wavenumber_with_the_rest_of_the_film_held_per_cm": 499, "each_step's_start,_saddle_and_end_over_the_path's_start,_at_the_search's_settings,_eV": [[0.0, 0.81, 0.38], [0.38, 0.45, -0.37]], "bare_film": {"M's_neighbours_Å": "O 1.60, O 1.60, O 1.60, O 1.65", "X's_neighbours_Å": "H 0.97, Si 1.60", "angles_at_X_from_M_degrees": [118], "distances_Å": {"M–X": 1.6}, "Bader_charges": {"M": 3.27, "X": -1.48}, "gap_at_Γ_eV": {"r²SCAN+rVV10": 6.03, "PBE0-D3(BJ)": 8.08}}, "before the top": {"distances_Å": {"M–X": 1.6, "M–Y": 3.55, "Y–H": 0.95, "X–H": 4.07}, "Bader_charges": {"M": 3.27, "X": -1.49, "Y": -0.78, "H": 0.74}, "Y's_neighbours_Å": "H 0.95", "gap_at_Γ_eV": {"r²SCAN+rVV10": 6.09, "PBE0-D3(BJ)": 8.14}}, "top": {"distances_Å": {"M–X": 1.73, "M–Y": 2.0, "Y–H": 1.29, "X–H": 1.11}, "Bader_charges": {"M": 3.27, "X": -1.43, "Y": -0.81, "H": 0.69}, "gap_at_Γ_eV": {"r²SCAN+rVV10": 6.04, "PBE0-D3(BJ)": 8.09}}, "products": {"distances_Å": {"M–Y": 1.58}, "Bader_charges": {"M": 3.28, "Y": -0.85}, "Y's_neighbours_Å": "Si 1.58", "gap_at_Γ_eV": {"r²SCAN+rVV10": 6.07, "PBE0-D3(BJ)": 8.12}}, "atoms_about_M_at_the_top_Å": "Si(M) 0.00 0.00 0.00; O 1.38 0.26 0.76; O -1.46 0.37 0.55; O 0.11 1.21 -1.18; O(X) 0.19 -1.39 -1.01; H(H) 0.06 -1.98 -0.08; F(Y) -0.16 -1.64 1.14; H -0.50 -1.59 -1.69; O 0.16 -0.06 -3.44; O -2.59 -2.50 -0.34; O -1.80 -1.67 -2.69; O 1.63 -3.53 0.03; O -0.83 -4.38 0.24; Si 0.66 -4.52 0.85; O 0.67 -4.13 2.40", "rates": {"25 °C": {"log10_prefactor_per_s": 12.5, "log10_rate_once_there_per_s": -8.2, "log10_rate_at_1_bar_per_s": -8.2, "its_range_over_the_methods": [-10.4, -8.2], "free_energy_of_reaction_eV": -0.41}, "400 °C": {"log10_prefactor_per_s": 11.9, "log10_rate_once_there_per_s": 2.7, "log10_rate_at_1_bar_per_s": -0.3, "its_range_over_the_methods": [-1.8, -0.3], "free_energy_of_reaction_eV": -0.46}, "900 °C": {"log10_prefactor_per_s": 11.7, "log10_rate_once_there_per_s": 6.4, "log10_rate_at_1_bar_per_s": 2.1, "its_range_over_the_methods": [1.2, 2.1], "free_energy_of_reaction_eV": -0.5}}}}, {"cell": 5, "atoms_M_and_X": [1, 38], "chosen_for": "being typical", "outcome": "The path has 2 saddles.", "over_the_free_gas_and_the_bare_film_eV": {"before the top": {"r²SCAN+rVV10": -0.55, "r²SCAN": -0.41, "rev-vdW-DF2": -0.47, "PBE0-D3(BJ)": -0.45}, "top": {"r²SCAN+rVV10": 0.59, "r²SCAN": 0.74, "rev-vdW-DF2": 0.62, "PBE0-D3(BJ)": 0.74}, "products": {"r²SCAN+rVV10": -0.28, "r²SCAN": -0.33, "rev-vdW-DF2": -0.23, "PBE0-D3(BJ)": -0.25}}, "barrier_eV": {"r²SCAN+rVV10": 1.14, "r²SCAN": 1.15, "rev-vdW-DF2": 1.09, "PBE0-D3(BJ)": 1.19}, "r²SCAN+rVV10": {"zero-point_energies_to_add_eV": {"before the top": 0.08, "top": 0.03, "products": 0.01}, "top's_imaginary_wavenumber_with_the_rest_of_the_film_held_per_cm": 425, "each_step's_start,_saddle_and_end_over_the_path's_start,_at_the_search's_settings,_eV": [[0.0, 1.06, 0.6], [0.6, 0.61, -0.13]], "bare_film": {"M's_neighbours_Å": "O 1.61, O 1.61, O 1.61, O 1.62", "X's_neighbours_Å": "H 0.97, Si 1.61", "angles_at_X_from_M_degrees": [127], "distances_Å": {"M–X": 1.61}, "Bader_charges": {"M": 3.26, "X": -1.48}, "gap_at_Γ_eV": {"r²SCAN+rVV10": 6.13, "PBE0-D3(BJ)": 8.2}}, "before the top": {"distances_Å": {"M–X": 1.64, "M–Y": 3.66, "Y–H": 0.96, "X–H": 1.63}, "Bader_charges": {"M": 3.26, "X": -1.47, "Y": -0.79, "H": 0.74}, "Y's_neighbours_Å": "H 0.96", "gap_at_Γ_eV": {"r²SCAN+rVV10": 6.1, "PBE0-D3(BJ)": 8.17}}, "top": {"distances_Å": {"M–X": 1.74, "M–Y": 2.01, "Y–H": 1.31, "X–H": 1.09}, "Bader_charges": {"M": 3.27, "X": -1.43, "Y": -0.81, "H": 0.69}, "gap_at_Γ_eV": {"r²SCAN+rVV10": 5.94, "PBE0-D3(BJ)": 8.02}}, "products": {"distances_Å": {"M–Y": 1.59}, "Bader_charges": {"M": 3.27, "Y": -0.85}, "Y's_neighbours_Å": "Si 1.59", "gap_at_Γ_eV": {"r²SCAN+rVV10": 6.13, "PBE0-D3(BJ)": 8.18}}, "atoms_about_M_at_the_top_Å": "Si(M) 0.00 0.00 0.00; O -0.55 -1.52 -0.09; O 0.98 0.53 1.17; O -1.43 0.64 0.50; O(X) 0.20 0.83 -1.51; F(Y) 1.64 -0.68 -0.94; H(H) 1.07 0.20 -1.71; H -0.38 1.10 -2.26; Si 0.07 -2.90 0.41; O 1.35 -2.57 1.34; O 3.52 0.94 0.51; O -0.61 1.71 -3.91", "rates": {"25 °C": {"log10_prefactor_per_s": 12.7, "log10_rate_once_there_per_s": -6.5, "log10_rate_at_1_bar_per_s": -6.6, "its_range_over_the_methods": [-7.7, -5.9], "free_energy_of_reaction_eV": -0.3}, "400 °C": {"log10_prefactor_per_s": 12.1, "log10_rate_once_there_per_s": 3.6, "log10_rate_at_1_bar_per_s": 0.8, "its_range_over_the_methods": [-0.3, 0.8], "free_energy_of_reaction_eV": -0.34}, "900 °C": {"log10_prefactor_per_s": 11.9, "log10_rate_once_there_per_s": 7.0, "log10_rate_at_1_bar_per_s": 2.8, "its_range_over_the_methods": [2.1, 2.8], "free_energy_of_reaction_eV": -0.36}}}}, {"cell": 5, "atoms_M_and_X": [21, 41], "chosen_for": "being typical", "outcome": "The path has 2 saddles. The barrier counts from another minimum of the molecule's, which lies 0.30 eV under the path's start.", "over_the_free_gas_and_the_bare_film_eV": {"before the top": {"r²SCAN+rVV10": -0.68, "r²SCAN": -0.53, "rev-vdW-DF2": -0.56, "PBE0-D3(BJ)": -0.55}, "top": {"r²SCAN+rVV10": 0.53, "r²SCAN": 0.68, "rev-vdW-DF2": 0.57, "PBE0-D3(BJ)": 0.72}, "products": {"r²SCAN+rVV10": -0.29, "r²SCAN": -0.33, "rev-vdW-DF2": -0.23, "PBE0-D3(BJ)": -0.25}}, "barrier_eV": {"r²SCAN+rVV10": 1.21, "r²SCAN": 1.21, "rev-vdW-DF2": 1.12, "PBE0-D3(BJ)": 1.28}, "r²SCAN+rVV10": {"zero-point_energies_to_add_eV": {"before the top": 0.08, "top": 0.03, "products": 0.01}, "top's_imaginary_wavenumber_with_the_rest_of_the_film_held_per_cm": 412, "each_step's_start,_saddle_and_end_over_the_path's_start,_at_the_search's_settings,_eV": [[0.0, 0.87, 0.39], [0.39, 0.58, -0.34]], "bare_film": {"M's_neighbours_Å": "O 1.61, O 1.61, O 1.61, O 1.63", "X's_neighbours_Å": "H 0.97, Si 1.61", "angles_at_X_from_M_degrees": [124], "distances_Å": {"M–X": 1.61}, "Bader_charges": {"M": 3.27, "X": -1.48}, "gap_at_Γ_eV": {"r²SCAN+rVV10": 6.13, "PBE0-D3(BJ)": 8.2}}, "before the top": {"distances_Å": {"M–X": 1.61, "M–Y": 4.67, "Y–H": 0.97, "X–H": 3.56}, "Bader_charges": {"M": 3.27, "X": -1.48, "Y": -0.82, "H": 0.77}, "Y's_neighbours_Å": "H 0.97", "gap_at_Γ_eV": {"r²SCAN+rVV10": 6.21, "PBE0-D3(BJ)": 8.26}}, "top": {"distances_Å": {"M–X": 1.76, "M–Y": 2.03, "Y–H": 1.3, "X–H": 1.09}, "Bader_charges": {"M": 3.27, "X": -1.41, "Y": -0.81, "H": 0.69}, "gap_at_Γ_eV": {"r²SCAN+rVV10": 6.12, "PBE0-D3(BJ)": 8.18}}, "products": {"distances_Å": {"M–Y": 1.58}, "Bader_charges": {"M": 3.28, "Y": -0.85}, "Y's_neighbours_Å": "Si 1.58", "gap_at_Γ_eV": {"r²SCAN+rVV10": 6.19, "PBE0-D3(BJ)": 8.23}}, "atoms_about_M_at_the_top_Å": "Si(M) 0.00 0.00 0.00; O -0.06 0.86 -1.37; O -0.61 -1.50 0.01; O -1.06 0.88 0.89; O(X) 1.34 0.27 1.11; F(Y) 1.73 -0.75 -0.76; H(H) 1.98 -0.30 0.44; H 1.32 0.01 2.05; Si 0.47 0.68 -2.88; O 0.49 -0.89 -3.32; O 0.81 -3.46 -1.10; O 2.38 -1.06 3.45", "rates": {"25 °C": {"log10_prefactor_per_s": 13.0, "log10_rate_once_there_per_s": -7.4, "log10_rate_at_1_bar_per_s": -7.4, "its_range_over_the_methods": [-8.6, -6.0], "free_energy_of_reaction_eV": -0.31}, "400 °C": {"log10_prefactor_per_s": 12.5, "log10_rate_once_there_per_s": 3.5, "log10_rate_at_1_bar_per_s": 1.2, "its_range_over_the_methods": [-0.2, 1.2], "free_energy_of_reaction_eV": -0.35}, "900 °C": {"log10_prefactor_per_s": 12.4, "log10_rate_once_there_per_s": 7.2, "log10_rate_at_1_bar_per_s": 3.0, "its_range_over_the_methods": [2.2, 3.0], "free_energy_of_reaction_eV": -0.38}}}}], "run_times": ["r²SCAN+rVV10 relaxation of the film alone, in VASP, 5 runs (117 atoms): 204 to 357 s each on 16 vCPUs (AMD EPYC, Intel Xeon).", "a search for the reaction's paths with the learned potential PET-MAD and D3(BJ), 5 runs (119 atoms): 1,851 to 2,165 s each on 8 vCPUs (AMD EPYC).", "r²SCAN+rVV10 search for the saddle and its two sides, in VASP, with the learned potential PET-MAD choosing the steps, 6 runs (119 atoms): 2,711 to 5,865 s each on 16 vCPUs (AMD EPYC, Intel Xeon).", "r²SCAN+rVV10 relaxation of the products, in VASP, with the learned potential PET-MAD choosing the steps, 12 runs (116 atoms): 163 to 317 s each on 16 vCPUs (AMD EPYC, Intel Xeon).", "r²SCAN+rVV10 relaxation of the film once the gas is taken out, in VASP, with the learned potential PET-MAD choosing the steps, 6 runs (117 atoms): 235 to 394 s each on 16 vCPUs (AMD EPYC, Intel Xeon).", "a search for the molecule's other poses with the learned potential PET-MAD and D3(BJ), 6 runs (119 atoms): 78 to 101 s each on 4 vCPUs (AMD EPYC).", "single points in r²SCAN+rVV10, then rev-vdW-DF2, then r²SCAN, then PBE0-D3(BJ), in VASP, 24 runs (2 to 119 atoms): 158 to 2,397 s each on 16 vCPUs (AMD EPYC, Intel Xeon).", "r²SCAN+rVV10 vibrations of the reacting atoms, by finite differences, in VASP, 24 runs (116 to 119 atoms): 651 to 2,469 s each on 16 vCPUs (AMD EPYC, Intel Xeon).", "r²SCAN+rVV10 single points with no spin, opposed spins and as a triplet, in VASP, 12 runs (116 to 119 atoms): 520 to 2,333 s each on 16 vCPUs (AMD EPYC, Intel Xeon).", "r²SCAN+rVV10 relaxation of the intact molecule, in VASP, with the learned potential PET-MAD choosing the steps (119 atoms): 124 s on 16 vCPUs (AMD EPYC).", "r²SCAN+rVV10 relaxation and vibrations of the free gas, in VASP, 2 runs (2 to 3 atoms): 341 to 507 s each on 16 vCPUs (Intel Xeon)."]}